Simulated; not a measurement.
{"formula": "CsK2Mn3(P2O7)2Cl", "space_group": "P2/c", "property": "a calculation that gave no result", "of": {"calculation": "magnetocrystalline anisotropy", "settings": {"functional": "r2SCAN", "self-consistent": false}}, "method": {"name": "magnetocrystalline anisotropy, for the crystal as relaxed in r²SCAN+U (U = 1.7 eV on Mn)", "program": "dft"}, "notes": ["The remaining notes are on the crystal's structure and ground state.", "In our tests on oxides of divalent Mn or Ni, the gap in r²SCAN with a U was mostly too narrow, by up to 1.8 eV.", "r²SCAN+U can choose the wrong magnetic order, or give one to a crystal that really has none."], "structure": {"cell": {"a": 7.619, "b": 5.386, "c": 18.998, "beta": 100.96}, "sites": [["Cs", "2e", 0, 0.2037, 0.25], ["K", "4g", 0.4152, 0.223, 0.0849], ["Mn", "2f", 0.5, 0.7171, 0.25], ["Mn", "4g", 0.1085, 0.2127, 0.4603], ["P", "4g", 0.0947, 0.3104, 0.6267], ["P", "4g", 0.2905, 0.2822, 0.9014], ["O", "4g", 0.0907, 0.118, 0.5661], ["O", "4g", 0.0958, 0.2806, 0.8474], ["O", "4g", 0.0984, 0.426, 0.0979], ["O", "4g", 0.2291, 0.2568, 0.6932], ["O", "4g", 0.29, 0.4977, 0.4515], ["O", "4g", 0.3003, 0.0368, 0.9419], ["O", "4g", 0.427, 0.3017, 0.854], ["Cl", "2f", 0.5, 0.2193, 0.25]], "relaxed_in": "r²SCAN+U (U = 1.7 eV on Mn)", "starting_structure": "a measured one from the Crystallography Open Database"}, "ground_state": {"method": "r²SCAN+U", "program": "dft", "energy_above_hull_meV_per_atom": 0, "magnetic_order": "antiferromagnetic"}, "notes_on_the_results": {"notes": ["The anisotropy is not settled, since the spins' response to spin–orbit coupling comes out unstable. An unstable response may be the method's fault, or the calculated collinear order may be no minimum."]}, "run_times": {"this_calculation": ["r²SCAN single point with force-theorem magnetic anisotropy, stopped by an error, 2 runs (100 atoms, 12 k-points, spin-polarised): 24 to 25 min each on 16 vCPUs (AMD EPYC).", "r²SCAN single point with force-theorem magnetic anisotropy, stopped by an error (100 atoms, 12 k-points, spin-polarised): 12 min on 32 vCPUs (AMD EPYC).", "Together these used 19 vCPU-hours."]}}